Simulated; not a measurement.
{"formula": "CuPt2F12", "space_group": "P-1", "property": "surface energy and work function", "of": {"face": "(0 0 1)", "termination": "F, with F at 0.61 Å, F at 1.18 Å and Pt at 1.53 Å beneath it as cut"}, "method": {"name": "r²SCAN+rVV10 on a slab", "program": "dft", "known_error": "In our r²SCAN tests on four faces of Fe and Ni, work functions were 0.25 to 1.0 eV too low, and Fe's mean surface energy matched measurement; other magnets' are untested."}, "notes": ["The slab was started in the crystal's magnetic order, and no other was tried at the face.", "The surface stress is rough: in our test on one face of a metal, it went from 0.8 to 1.9 N/m with the mesh and the thickness.", "Layers, chains or molecules can stay where the learned potential left them, with forces under the limit, so the outer atoms' moves are unsure.", "The moments are sizes, for each element's outermost atoms, however deep those lie. Each is within a sphere whose radius is about 0.4 of its atom's shortest bond, so a change in that bond at the face changes the value by that alone.", "The cut breaks no bond between nearest neighbours.", "The slab is bare and stoichiometric. A learned potential (PET-OMat) chose its cut and starting positions, from which r²SCAN+rVV10 relaxed it. A reconstruction may have been missed, and no other thickness was tried.", "The values leave out spin–orbit coupling.", "The remaining notes are on the crystal's structure and ground state.", "Without a U, r²SCAN+rVV10 can turn an insulating oxide or halide with moments into a metal.", "r²SCAN+rVV10 can give a metal moments that are too large, or that the real one lacks, and can choose the wrong order."], "caution": "Some of these results are doubtful; see the notes after them.", "structure": {"cell": {"a": 4.842, "b": 5.283, "c": 8.258, "alpha": 73.67, "beta": 89.55, "gamma": 63.22}, "sites": [["Cu", "1a", 0, 0, 0], ["Pt", "2i", 0.2518, 0.5052, 0.7479], ["F", "2i", 0.0394, 0.2511, 0.4465], ["F", "2i", 0.0355, 0.2492, 0.1231], ["F", "2i", 0.0439, 0.2502, 0.794], ["F", "2i", 0.4468, 0.7469, 0.7033], ["F", "2i", 0.4561, 0.7505, 0.0418], ["F", "2i", 0.4812, 0.7404, 0.3693]], "relaxed_in": "r²SCAN+rVV10", "starting_structure": "a guess, made by putting other elements into another crystal's structure, and relaxing or resizing it with learned potentials", "slab": {"atoms": 30, "thickness_A": 15.7, "surface_cell": {"a": 4.84, "b": 5.28, "gamma": 63.2}}}, "values": {"surface_energy_J_per_m2": 0.17, "cleavage_energy_meV_per_A2": 21.4, "work_function_eV": 9.46, "tensile_surface_stress_averaged_over_directions_N_per_m": 0.0, "outer_atoms_move_out_from_slab_middle_A": {"F": -0.01}, "moment_within_spheres_of_topmost_atoms_μB": {"Cu": 0.99}, "their_moment_within_spheres_in_the_crystal_μB": {"Cu": 1.0}}, "ground_state": {"method": "r²SCAN+rVV10", "program": "dft", "energy_above_hull_meV_per_atom": 0, "magnetic_order": "ferromagnetic"}, "notes_on_the_results": {"notes": ["The work function lies outside the usual range, so it may be wrong."]}, "run_times": {"this_property": ["The learned potential PET-OMat, first guess at the structure, which DFT may not use (15 atoms): 16 s on 4 vCPUs (AMD EPYC).", "The learned potential PET-OMat, screening and relaxations of candidate slabs, 5 runs: from 11 s (at most 96 atoms) to 6.5 min (at most 96 atoms, 12 faces) on 16 vCPUs, summing to 18 min.", "r²SCAN+rVV10 relaxation in a fixed cell, 3 runs (spin-polarised, cell with vacuum): from 77 s (30 atoms, 56 k-points, 5 steps) to 30 min (120 atoms, 16 k-points, 6 steps) on 16 vCPUs (Intel Xeon), summing to 39 min.", "r²SCAN+rVV10 single point, 6 runs (spin-polarised): from 1.7 min (15 atoms, 1,188 k-points) to 19 min (120 atoms, 36 k-points, cell with vacuum) on 16 vCPUs (Intel Xeon), summing to 35 min.", "Together these used 24 vCPU-hours.", "These runs were for 3 cuts of its faces together."]}}